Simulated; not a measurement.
{"formula": "Sr2ErMoO6", "space_group": "P2_1/c", "property": "band gap", "method": {"name": "HSE06, without phonons or spin–orbit coupling", "program": "our DFT code", "known_error": "In our one test on a magnet of a 4d or 5d metal HSE06's gap was about 2 eV wider than the measured one, and in 44 magnetic insulators of 3d metals it missed by 0.7 eV on average."}, "notes": ["The least direct gap is taken within one spin.", "HSE06's band edges were sought on its k-mesh, at points where the ground state's bands lie at or near their edges, and where its own levels pointed to a narrower gap. So a place that symmetry doesn't fix is usually taken from those bands, and is only rough.", "Real 4f levels can lie within the gap, and absorb light below it.", "An atomic sphere holds only a third to three quarters of a 4d or 5d ion's spin.", "Coordinates of k are in the reciprocal axes of the conventional cell.", "The remaining notes are on the crystal's structure and ground state.", "Er is calculated as trivalent, with its 4f electrons held in the core, so their moment and levels are left out. Its PAW file is pslibrary's, regenerated with an added f projector that was set by agreement with VASP.", "The gap in r²SCAN+U may be too narrow, but a U on Mo or W can also open a gap in a crystal that is really a metal.", "r²SCAN+U can choose the wrong magnetic order, or give one to a crystal that really has none.", "A U can give moments to a compound with one d electron that really has none, as it does the metal SrVO₃, and VO₂, whose ions really pair."], "caution": "Some of these results are doubtful; see the notes after them.", "structure": {"cell": {"a": 5.75, "b": 5.797, "c": 10.004, "beta": 124.53}, "sites": [["Sr", "4e", 0.2561, 0.0351, 0.7522], ["Er", "2a", 0, 0, 0], ["Mo", "2d", 0.5, 0, 0.5], ["O", "4e", 0.1916, 0.018, 0.2622], ["O", "4e", 0.2623, 0.6907, 0.0329], ["O", "4e", 0.3426, 0.2191, 0.0389]], "relaxed_in": "r²SCAN+U (U = 2.7 eV on Mo)", "starting_structure": "a calculated one from the Materials Project"}, "values": {"band_gap_eV": 1.22, "gap_type": "indirect", "valence_top_at": "zone-boundary point k = (0.5, 0, 0)", "conduction_bottom_at": "Γ", "least_direct_gap_eV": 1.36, "least_direct_gap_at": "near k = (0, 0, 0.4)", "sizes_of_the_largest_moments_within_atomic_spheres_μB": {"Mo": 0.52}}, "ground_state": {"method": "r²SCAN+U", "program": "our DFT code", "energy_above_hull_meV_per_atom": 0, "band_gap_eV": 0.9, "magnetic_order_without_4f_moments": "ferromagnetic"}, "notes_on_the_results": {"notes": ["Both edges belong to the majority spin.", "HSE06 can hold up moments and open a false gap in a compound of a 4d or 5d metal that is really a metal, as many ruthenates and molybdates are."]}, "run_times": {"this_property": ["Our DFT code, HSE06 single point with band energies, 2 runs (20 atoms, 24 k-points, bands at 5 k-points, spin-polarised): 4.8 to 5.3 min each on 16 vCPUs (AMD EPYC).", "Our DFT code, PBEsol+U single point, 2 runs (20 atoms, 8 k-points, spin-polarised): 17 to 19 s each on 4 vCPUs (AMD EPYC).", "Our DFT code, PBEsol+U search for the lowest filling of the orbitals (20 atoms, 8 k-points, spin-polarised, light settings): 2.5 min on 4 vCPUs (AMD EPYC).", "Together these used 2.9 vCPU-hours."]}}